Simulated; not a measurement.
{"formula": "KBrO3", "space_group": "R3m", "property": "Bader charges", "method": {"name": "r²SCAN, with Bader's analysis of the density", "program": "our DFT code", "known_error": "In our tests on over 100 crystals, our DFT code's and VASP's mean charges of an element differed by 0.01 e in the median, and by about 0.3 e at most, in perchlorates, where our DFT code's match a calculation with all the electrons."}, "notes": ["A Bader charge is not an oxidation state: in a salt it's usually smaller, and in an alloy it also counts how the atoms share the space.", "Our own script averages the atoms' charges, and gives any maximum of the density on a bond between two like atoms of a non-metal or metalloid to those atoms.", "The remaining notes are on the crystal's structure and ground state.", "The gap in r²SCAN is typically 20 to 30% too narrow, by our tests."], "values": {"mean_charges_e": {"K": 0.89, "Br": 2.12, "O": -1.01}, "mean_basin_volumes_Å3": {"K": 20.4, "Br": 13.0, "O": 17.1}}, "structure": {"cell": {"a": 5.955, "c": 8.268}, "sites": [["K", "3a", 0, 0, 0], ["Br", "3a", 0, 0, 0.4918], ["O", "9b", 0.1468, 0.8532, 0.4081]], "relaxed_in": "r²SCAN", "starting_structure": "a measured one from the Crystallography Open Database"}, "ground_state": {"method": "r²SCAN", "program": "our DFT code", "energy_above_hull_meV_per_atom": 145, "magnetic_order": "none"}, "run_times": {"this_property": ["Our DFT code, r²SCAN single point with Bader charges (5 atoms, 500 k-points): 7 s on 4 vCPUs (AMD EPYC)."]}}